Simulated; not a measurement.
{"formula": "CoMnSeO6", "space_group": "C2/c", "property": "magnetic ordering temperature, exchange couplings and magnons", "method": {"name": "r²SCAN+U (U = 2.3 eV on Co and 1.7 eV on Mn) fit to collinear orders' energies, with a classical Monte Carlo", "program": "The DFT code and UppASD 6.0.2", "known_error": "On oxides and fluorides with a U it was mostly too low, and came within a quarter of the measured ordering temperature for 7 of 9 in our first test but only 1 of 11 in a second, where it gave 0.1 to 2 times the measured one, and it was far too high for a ferromagnetic iodide."}, "notes": ["These values belong to the calculated collinear order, which may well not be the real one, and another order would have others.", "The couplings are from the energies of collinear orders, with the relaxed crystal held. 16 runs were made, in cells of up to 36 atoms. The k-meshes have 54 to 108 points.", "The model leaves out anisotropy, which can hold a collinear order against a small gain.", "The Curie–Weiss temperature is much rougher than an ordering temperature, and can have the wrong sign where couplings compete.", "A coupling's neighbours are the number of such pairs that an atom of its first site has, on average.", "With the same couplings, quantum spins S would have mean-field and Curie–Weiss temperatures (S + 1)/S times as large as these classical ones.", "With a U the couplings and magnons may still be too strong. Classical spins order too low, which can hide that in the temperature.", "The remaining notes are on the crystal's structure and ground state.", "In our tests on oxides, the gap in r²SCAN with a U missed measured ones by 0.5 eV on average, and was about as often too wide as too narrow.", "r²SCAN+U can choose the wrong magnetic order, or give one to a crystal that really has none.", "With a U, an order of the d orbitals can distort a crystal far more than it really does."], "structure": {"cell": {"a": 4.844, "b": 8.116, "c": 8.757, "beta": 94.13}, "sites": [["Co", "4e", 0, 0.3319, 0.25], ["Mn", "4a", 0, 0, 0], ["Se", "4e", 0, 0.6627, 0.25], ["O", "8f", 0.1305, 0.4946, 0.6365], ["O", "8f", 0.158, 0.1806, 0.635], ["O", "8f", 0.1752, 0.1741, 0.1314]], "relaxed_in": "r²SCAN+U (U = 2.3 eV on Co and 1.7 eV on Mn)", "starting_structure": "a calculated one from the Alexandria database"}, "values": {"curie_temperature_K": null, "mean_field_temperature_K": null, "curie_weiss_temperature_K": 61, "model_keeps_the_order": false, "magnon_bandwidth_meV": null, "mean_spins_with_what_they_induce_μB": {"Mn": 4.0}, "chief_couplings": [{"pair": "Mn–Mn", "distance_Å": 4.38, "neighbours": 2, "J_meV": 1.25}, {"pair": "Mn–Mn", "distance_Å": 4.73, "neighbours": 2, "J_meV": 0.28}, {"pair": "Mn–Mn", "distance_Å": 4.73, "neighbours": 2, "J_meV": 0.17}, {"pair": "Mn–Mn", "distance_Å": 4.84, "neighbours": 2, "J_meV": -0.75}, {"pair": "Mn–Mn", "distance_Å": 6.29, "neighbours": 2, "J_meV": -0.12}, {"pair": "Mn–Mn", "distance_Å": 6.32, "neighbours": 4, "J_meV": 3.56}]}, "ground_state": {"method": "r²SCAN+U", "program": "dft", "energy_above_hull_meV_per_atom": 119, "magnetic_order": "ferromagnetic", "kind_of_order_is_decided_in_this_method": false}, "notes_on_the_results": {"notes": ["They are fitted to E = −Σ J e·e over pairs of unit vectors, so a positive J favours parallel spins. There are 7 couplings, out to 8.8 Å, which take in those of longer bonds. Of the couplings, 1 is too small to tell from none, and taken as none. The fit has no separate term for 5 bonds within that reach, the shortest at 6.56 Å, so their couplings are either missing or taken in by others. The fit misses the energies by 0.08 meV per spin, where those energies span 17 meV per spin.", "All of one atom's couplings add up to: Mn +15.9 meV.", "Cooled in UppASD, the model ends in a spiral with a period of about 13 Å, 0.43 meV per spin below this order. That gain is 5.1% of the cooled state's energy. In that state the Mn–Mn pairs at 4.38 Å that are parallel in this order have a mean cosine of +0.62, and the Mn–Mn pairs at 4.84 Å that are parallel in this order have a mean cosine of −0.50.", "In a classical Monte Carlo (UppASD) the cooled state orders at 42 K, against 64 K in mean field. Since that state isn't the collinear order that was calculated, neither of its temperatures is given as a value.", "The remaining notes are on the crystal's structure and ground state.", "The crystal's relaxation began in space group P-31c with 18 atoms in the primitive cell, and didn't keep that symmetry.", "The gap depends on the magnetic order: on the k-points of the final runs in r²SCAN+U, an order with opposed spins at +15.1 meV per Mn has a gap about 0.5 eV wider than the given order's."]}, "run_times": {"this_property": ["r²SCAN+U single point, 16 runs (spin-polarised): from 10 s (18 atoms, 108 k-points) to 73 s (36 atoms, 54 k-points) on 16 vCPUs (AMD EPYC), summing to 9.0 min.", "UppASD, classical Heisenberg Monte Carlo temperature scan with the model's ground state (2 spins and 14 couplings per cell, supercells of some thousands of spins): 40 s on 16 vCPUs (AMD EPYC).", "Together these used 2.6 vCPU-hours."]}}